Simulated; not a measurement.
{"material": "amorphous SiO₂/largely crystalline HfO₂ with an oxide layer of 50% Be and 50% La, at 3.6×10¹⁴ cations/cm²", "family": "thinner and thicker dipole layers between amorphous silica and largely crystalline hafnia", "design": {"dopant": "La", "codopant": "Be", "share": 50, "cations": 4}, "added_cations_1e14_per_cm2": {"Be": 1.81, "La": 1.81}, "method": "Learned potentials made this structure. NEP89 quenched the two films, and PET-MAD relaxed them, and then, with every mass set to 25 u, melted the middle of the stack at 5000 K, held it at 3200 K for 4.5 ps, cooled it to 1400 K in 9 ps and then to 100 K, and relaxed it. r²SCAN at 500 eV (PAW, Γ point, dipole correction) then relaxed it for up to 12 steps, towards 0.12 eV/Å. Atoms tagged 0 stayed where the potentials put them, and those tagged 2 moved as one body. The undoped stacks' and crystalline oxides' values were calculated beforehand in the DFT code, with the same PAW files. A threshold shift is the vacuum step of a blank, which is the same stack with a layer of HfO₂, less this stack's. The blank's layer has as many cations as this one. What HSE06 adds to the blank is taken from a blank with eight. No cell was tested for whether bonds still join the silica to the hafnia.", "check_against_measurements": "At this dose the method failed its check. With La, Al and Y, mean shifts from the blank were 0.165 V off, where predicting no shift gives 0.166, though the three came out in the measured order. From the stack with no layer, which wasn't the check's zero, they were 0.05 V off. The measured values were interpolated or scaled from other doses, and the other elements and quantities are unchecked at this one. No measured shift was compared for Be. Measured with La alone, in other stacks: −55 mV for each 10¹⁴/cm² (Suarez-Segovia et al., IEEE Electron Device Letters), and −0.35 V from a cap of unknown dose (Sato et al., VLSI Symposium 2008).", "limits": "There is no silicon channel, gate metal or fixed charge, and the layer was put at the interface by hand. The potentials have no explicit long-range electrostatics. PET-MAD's energies favour large dipoles more than r²SCAN's do, so it probably exaggerates differences between layers. The slab's free faces can set its gap. The melt's height is fixed by an assumed volume for each oxide, which the added thickness mostly repeats.", "note": "This is one small glass. Its step scatters from glass to glass by 0.6 to 1.2 V, depending on the layer, so only the mean of many is a prediction. A state's shares are as the DFT code divides it among the atoms, and another division would give other shares.", "zero_of_the_shifts": "The blank only adds HfO₂ to HfO₂, which should shift nothing, yet its vacuum step lies 0.21 ± 0.05 V from that of the stack with no layer, for an unknown cause. So the zero of these shifts is unsure by about that much, and those from the blank were mostly more negative than the measured ones.", "threshold_shift_of_all_cells_V": {"mean": -0.301, "standard_error": 0.077, "cells": 127, "mean_from_the_stack_with_no_layer": -0.089}, "r2SCAN": {"vacuum_step_hafnia_less_silica_eV": -0.454, "slab_gap_eV": 4.438, "highest_filled_state_shares": {"Si": 0.0, "O": 0.95, "Hf": 0.05, "La": 0.0, "Be": 0.0}, "lowest_empty_state_shares": {"Si": 0.08, "O": 0.38, "Hf": 0.02, "La": 0.51, "Be": 0.0}, "threshold_shift_V": -1.371, "largest_force_left_eV_per_angstrom": 0.229, "dopants": {"Be": {"effective_coordination_number": 2.96, "oxygen_bond_angstrom": 1.532, "share_of_its_oxygens_on_Si": 0.83, "share_of_its_oxygens_on_Hf": 0.5}, "La": {"effective_coordination_number": 4.24, "oxygen_bond_angstrom": 2.28, "share_of_its_oxygens_on_Si": 0.33, "share_of_its_oxygens_on_Hf": 0.78}}, "Si_O_Si_bridges": 43, "oxygens_on_one_Si": 10, "O_O_bonds": 0}, "structure_from_the_learned_potentials": {"cell_angstrom": [10.5, 10.5, 28.0], "elements": "Si O Si O O O O O O Si O O Si O O O Si O O O Si O O O Si O O O O O Si O Si Si Si Si Si Si O O O O O Si Si O O O Si O O Si O Si Si O O Si O Si O O O O Si O O O O O Si O O Hf O O O O O O O O Hf Hf O Hf O O Hf O O O O O O O O O Hf Hf Hf Hf Hf Hf Hf O Hf O O O O O Hf Hf Hf Hf O O O Hf O O O Hf O O O Hf O O O O O Hf Hf O O O O Hf O Hf O O La Be O O O La O Be O", "tags": "001010011000010001111111000001010000111000110110110101100110010001101110211221221112112121212112221212111221111211212211222211222212122112121221111111111", "positions_angstrom": [[4.132, 8.754, 6.152], [2.688, 8.373, 5.451], [0.734, 0.055, 11.407], [7.721, 10.191, 6.514], [4.203, 9.252, 12.393], [3.812, 10.216, 6.76], [1.936, 1.716, 6.271], [3.792, 3.162, 10.289], [3.5, 1.203, 13.229], [5.612, 3.394, 6.864], [0.353, 2.418, 8.361], [10.269, 0.332, 6.867], [8.254, 7.881, 8.688], [9.544, 2.822, 10.62], [8.756, 3.938, 8.123], [3.432, 5.638, 8.571], [9.342, 2.672, 8.954], [1.804, 1.057, 10.676], [5.682, 7.459, 11.593], [6.216, 2.9, 11.194], [4.112, 7.891, 11.538], [5.791, 5.246, 10.22], [8.203, 1.735, 12.535], [1.367, 6.682, 10.275], [0.407, 1.832, 6.822], [3.043, 1.366, 8.54], [9.001, 9.326, 8.671], [4.945, 4.82, 6.441], [0.233, 7.231, 5.772], [0.233, 6.797, 12.549], [9.237, 6.753, 6.21], [3.634, 7.862, 9.971], [8.638, 3.799, 6.496], [2.546, 6.866, 9.196], [3.883, 5.871, 7.016], [1.753, 7.31, 6.298], [1.444, 7.426, 11.753], [6.626, 2.128, 12.551], [4.354, 0.681, 10.712], [9.83, 2.774, 5.995], [2.514, 5.866, 6.12], [5.71, 3.415, 8.468], [10.068, 3.367, 13.455], [0.379, 3.324, 14.926], [7.04, 8.724, 6.294], [6.23, 2.77, 13.985], [0.239, 1.12, 12.569], [8.46, 1.379, 8.476], [5.335, 3.685, 10.036], [9.808, 10.217, 10.773], [4.424, 7.41, 7.04], [6.7, 6.299, 11.062], [5.634, 8.903, 5.49], [5.157, 3.883, 14.692], [9.714, 2.34, 12.232], [9.16, 6.843, 7.833], [8.917, 5.226, 5.783], [3.198, 1.621, 10.091], [7.79, 7.294, 10.16], [3.354, 1.25, 6.972], [6.888, 8.104, 7.816], [2.951, 7.044, 12.299], [7.098, 3.296, 6.199], [4.581, 2.198, 6.46], [8.854, 0.055, 7.626], [1.406, 9.09, 11.733], [6.028, 0.589, 12.601], [1.863, 7.658, 7.917], [5.134, 3.538, 16.303], [7.422, 5.651, 12.298], [4.404, 0.328, 12.3], [8.114, 7.74, 5.548], [9.128, 1.559, 22.495], [9.163, 3.255, 18.271], [10.493, 1.706, 18.592], [6.319, 1.556, 22.545], [9.129, 5.061, 22.493], [8.28, 8.562, 18.911], [1.389, 3.308, 20.734], [3.884, 8.557, 22.496], [5.395, 8.595, 18.881], [10.422, 4.846, 18.272], [1.688, 8.624, 16.841], [10.423, 10.306, 22.122], [7.776, 3.528, 16.827], [4.027, 3.333, 18.368], [3.879, 1.564, 22.491], [7.948, 5.038, 18.881], [7.756, 1.558, 21.022], [5.162, 1.662, 18.278], [3.92, 6.807, 20.537], [5.432, 9.995, 16.753], [9.135, 8.559, 22.496], [2.399, 3.393, 17.161], [2.873, 6.829, 16.809], [3.876, 5.061, 22.497], [6.318, 5.057, 22.547], [3.914, 3.314, 20.536], [6.661, 5.226, 16.935], [5.173, 6.808, 22.122], [6.73, 8.568, 17.382], [2.508, 5.059, 21.02], [1.548, 5.322, 17.158], [9.267, 6.627, 18.488], [4.166, 6.871, 18.413], [6.639, 3.308, 20.733], [10.426, 6.808, 22.118], [0.788, 4.85, 15.33], [5.524, 7.001, 16.869], [7.963, 1.555, 18.812], [2.786, 10.437, 16.767], [9.165, 3.307, 20.539], [9.839, 7.22, 14.229], [1.429, 1.507, 17.144], [7.756, 5.058, 21.022], [4.138, 10.33, 18.35], [9.168, 10.306, 20.538], [1.069, 5.058, 22.544], [8.599, 5.804, 14.674], [9.252, 10.472, 18.435], [1.069, 1.557, 22.549], [6.325, 8.559, 22.548], [6.642, 10.307, 20.73], [5.168, 3.308, 22.12], [7.995, 6.867, 16.986], [6.094, 5.22, 14.732], [6.644, 6.809, 20.736], [5.176, 10.306, 22.12], [1.392, 10.308, 20.734], [3.919, 10.305, 20.539], [0.805, 8.124, 15.186], [9.169, 6.809, 20.536], [0.354, 10.094, 17.317], [2.511, 8.559, 21.022], [2.505, 1.558, 21.023], [2.709, 1.494, 18.864], [2.772, 5.192, 18.899], [1.395, 6.81, 20.728], [5.269, 5.002, 18.423], [10.419, 3.307, 22.122], [0.482, 7.213, 17.73], [7.76, 8.558, 21.023], [1.076, 8.556, 22.545], [2.81, 8.597, 18.784], [7.99, 9.528, 11.819], [7.388, 5.548, 13.841], [8.054, 10.126, 16.866], [1.636, 2.258, 14.865], [8.656, 8.655, 13.586], [6.654, 1.473, 16.488], [10.205, 2.647, 16.291], [2.934, 2.392, 14.006], [3.752, 3.716, 14.01]]}, "structure_after_r2SCAN": {"cell_angstrom": [10.5, 10.5, 28.0], "elements": "Si O Si O O O O O O Si O O Si O O O Si O O O Si O O O Si O O O O O Si O Si Si Si Si Si Si O O O O O Si Si O O O Si O O Si O Si Si O O Si O Si O O O O Si O O O O O Si O O Hf O O O O O O O O Hf Hf O Hf O O Hf O O O O O O O O O Hf Hf Hf Hf Hf Hf Hf O Hf O O O O O Hf Hf Hf Hf O O O Hf O O O Hf O O O Hf O O O O O Hf Hf O O O O Hf O Hf O O La Be O O O La O Be O", "tags": "001010011000010001111111000001010000111000110110110101100110010001101110211221221112112121212112221212111221111211212211222211222212122112121221111111111", "positions_angstrom": [[4.132, 8.754, 6.152], [2.688, 8.373, 5.451], [0.747, 0.171, 11.394], [7.721, 10.191, 6.514], [4.289, 9.32, 12.365], [3.812, 10.216, 6.76], [1.936, 1.716, 6.271], [3.801, 3.198, 10.29], [3.557, 1.35, 13.101], [5.612, 3.394, 6.864], [0.353, 2.418, 8.361], [10.269, 0.332, 6.867], [8.254, 7.881, 8.688], [9.55, 2.871, 10.57], [8.756, 3.938, 8.123], [3.432, 5.638, 8.571], [9.342, 2.672, 8.954], [1.795, 1.194, 10.667], [5.658, 7.426, 11.624], [6.326, 2.897, 11.005], [4.104, 7.929, 11.557], [5.724, 5.294, 10.161], [8.278, 1.824, 12.522], [1.37, 6.739, 10.291], [0.407, 1.832, 6.822], [3.043, 1.366, 8.54], [9.001, 9.326, 8.671], [4.945, 4.82, 6.441], [0.233, 7.231, 5.772], [0.098, 7.1, 12.495], [9.237, 6.753, 6.21], [3.655, 7.852, 9.976], [8.638, 3.799, 6.496], [2.546, 6.866, 9.196], [3.883, 5.871, 7.016], [1.753, 7.31, 6.298], [1.41, 7.564, 11.739], [6.715, 2.222, 12.406], [4.371, 0.692, 10.644], [9.83, 2.774, 5.995], [2.514, 5.866, 6.12], [5.71, 3.415, 8.468], [10.148, 3.656, 13.179], [0.508, 3.812, 14.598], [7.04, 8.724, 6.294], [6.35, 3.059, 13.725], [0.276, 1.234, 12.574], [8.46, 1.379, 8.476], [5.33, 3.722, 10.002], [9.802, 10.305, 10.808], [4.424, 7.41, 7.04], [6.667, 6.321, 10.986], [5.634, 8.903, 5.49], [5.167, 4.114, 14.355], [9.765, 2.444, 12.164], [9.16, 6.843, 7.833], [8.917, 5.226, 5.783], [3.214, 1.665, 10.078], [7.753, 7.334, 10.139], [3.354, 1.25, 6.972], [6.888, 8.104, 7.816], [2.897, 7.166, 12.335], [7.098, 3.296, 6.199], [4.581, 2.198, 6.46], [8.854, 0.055, 7.626], [1.474, 9.226, 11.651], [6.084, 0.703, 12.534], [1.863, 7.658, 7.917], [5.015, 3.544, 15.851], [7.493, 5.603, 12.103], [4.465, 0.402, 12.242], [8.114, 7.74, 5.548], [9.486, 2.149, 22.019], [9.471, 3.819, 17.853], [10.831, 2.265, 18.186], [6.677, 2.146, 22.07], [9.487, 5.651, 22.017], [8.625, 9.135, 18.436], [1.747, 3.897, 20.258], [4.242, 9.147, 22.02], [5.769, 9.137, 18.386], [10.732, 5.427, 17.771], [2.051, 9.159, 16.42], [10.781, 10.896, 21.646], [7.948, 4.048, 16.527], [4.348, 3.85, 17.846], [4.237, 2.154, 22.015], [8.291, 5.739, 18.365], [8.114, 2.148, 20.546], [5.519, 2.168, 17.981], [4.278, 7.396, 20.061], [5.768, 10.539, 16.29], [9.492, 9.149, 22.02], [2.586, 3.98, 16.751], [3.284, 7.385, 16.311], [4.234, 5.651, 22.021], [6.676, 5.647, 22.071], [4.272, 3.904, 20.06], [7.233, 5.904, 16.33], [5.531, 7.398, 21.646], [7.121, 9.186, 16.893], [2.865, 5.649, 20.544], [1.898, 5.905, 16.727], [9.7, 7.246, 18.06], [4.588, 7.384, 17.9], [6.997, 3.898, 20.257], [10.784, 7.398, 21.642], [0.848, 5.388, 14.923], [6.044, 7.584, 16.369], [8.314, 2.113, 18.37], [3.115, 10.983, 16.297], [9.523, 3.896, 20.063], [9.879, 7.337, 14.334], [1.74, 2.033, 16.731], [8.114, 5.648, 20.546], [4.484, 10.879, 17.893], [9.526, 10.896, 20.062], [1.427, 5.648, 22.068], [8.477, 5.847, 14.571], [9.607, 11.052, 17.981], [1.426, 2.147, 22.074], [6.683, 9.149, 22.072], [7.0, 10.897, 20.254], [5.526, 3.898, 21.644], [8.658, 7.55, 16.366], [6.039, 5.482, 14.454], [7.002, 7.399, 20.26], [5.534, 10.896, 21.644], [1.75, 10.898, 20.258], [4.276, 10.894, 20.063], [0.93, 8.365, 14.975], [9.526, 7.399, 20.06], [0.704, 10.626, 16.878], [2.869, 9.149, 20.546], [2.863, 2.148, 20.547], [3.038, 2.048, 18.374], [3.136, 5.783, 18.416], [1.753, 7.4, 20.252], [5.572, 5.504, 17.675], [10.777, 3.896, 21.646], [0.995, 7.778, 17.519], [8.118, 9.148, 20.547], [1.433, 9.146, 22.069], [3.178, 9.164, 18.298], [8.017, 9.535, 11.896], [7.37, 5.606, 13.596], [8.435, 10.717, 16.394], [1.787, 2.772, 14.525], [8.619, 8.732, 13.708], [6.967, 2.024, 16.118], [10.353, 3.159, 15.95], [3.056, 2.697, 13.637], [3.888, 3.988, 13.436]]}, "run_times": ["melt and quench of 2 cells with the learned potential PET-MAD, 64 runs (153 atoms): 1,815 to 4,744 s each on 4 vCPUs (AMD EPYC, Intel Xeon).", "r²SCAN relaxation, 127 runs (153 atoms): 96 to 649 s each on 16 vCPUs (AMD EPYC, Intel Xeon).", "HSE06 single point, 4 runs (153 atoms): 370 to 755 s each on 16 vCPUs (AMD EPYC, Intel Xeon)."]}